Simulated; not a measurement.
{"defect": "a dangling bond on Si, backed by two Si and one Ge (a centre of the Pb family)", "passivant": "SH", "place": "0.9 Å into the Si₀.₇₅Ge₀.₂₅ from interface 1, strained Si₀.₇₅Ge₀.₂₅(001) under SiO₂", "stack": "SiO₂ on strained Si₀.₇₅Ge₀.₂₅(001)", "series": ["one dangling bond's passivants (at H106, a dangling bond on Si, backed by two Si and one Ge (a centre of the Pb family)) in a stack of SiO₂ on strained Si₀.₇₅Ge₀.₂₅(001), by the passivant", "SH on the dangling bonds in a stack of SiO₂ on strained Si₀.₇₅Ge₀.₂₅(001)", "SH, at the dangling bond that H106 leaves in a stack of SiO₂ on Si(001) (model 3), and in stacks of the same bonding, by the channel's share of Ge"], "model": "The clean cell has 208 atoms and is 10.9 × 10.9 Å in the plane. It repeats 18 Å of Si₀.₇₅Ge₀.₂₅ and 12 Å of amorphous SiO₂, with no vacuum. In the plane the Si₀.₇₅Ge₀.₂₅ has r²SCAN's lattice constant of Si (a = 5.444 Å). The alloy is ordered, but its atoms that bond to the film's anions are all Si, and so are those that bear H. Its band edges are those of a 16-atom cell of another order, which in r²SCAN lay within 0.06 eV (about 10% of the gap) of the mean of six random 64-atom ones. The film is one small, fully bonded network of about 2.2 g/cm³, which stands in for the glass. The channel's atoms with one, two and three bonds to O number 2, 5 and 2 at interface 1, and 2, 5 and 0 at interface 2. The cell has the bonds of a model of SiO₂ on Si(001). That is one of 48 networks that were annealed by switching bonds under a model of springs, with six H atoms on chosen sorts of site. The learned potential PET-MAD relaxed the lowest, and r²SCAN chose among eight for a low energy, a clean gap, a small field in the channel and a usual density. The cell was aged until 47 anneals and pushes with PET-MAD proposed nothing that r²SCAN put 0.01 eV lower. r²SCAN then relaxed its atoms and its period. A real interface has many local structures, and this is only one. The disorder of so small a cell leaves a built-in field of about 0.5 V/nm in the film, in HSE06, which shifts its levels with depth. The alloy's order has two planes of pure Si and two of half Ge in turn, which a trend with depth will follow. The three planes beside interface 2 have no Ge.", "method": "Plane-wave PAW DFT in our DFT code, with waves that fade out about a cutoff of 510 eV and end at 561, the one k-point (¼, ¼, ¼) and 0.01 eV of Gaussian smearing. The meta-GGA r²SCAN and the screened hybrid HSE06 each relaxed all the atoms, at a fixed lattice. The learned potential PET-MAD, which knows no charge, relaxed 10 starts of the bare defect and 48 with the passivant, and proposed their forms. Rough neutral single points, and then the relaxed states' orbitals, suggested which charges could be stable with the Fermi level between about -1.6 and 2.5 eV on HSE06's scale below. No charge past ±4 was tried, nor past ±2 in a cell that differs from the clean one only by an O atom or an added H. r²SCAN relaxed the likeliest forms, and any that were built by rule, with the charge +1, 0 or −1 when bare and +2, +1 or 0 with the passivant. In each charge that the passivated one held, it also relaxed any new form among the lowest two that another learned potential found from those forms and 32 or more distortions. For the passivated defect that search had two rounds, whose starts and forms are counted together, repeats included. The second had more and other distortions, and handed up to twice as many forms to r²SCAN. HSE06 relaxed the lowest of them, and further starts. Each charge's lowest state was then solved again with a free spin and a search for lower electronic states. A charge counts only if it stays at the defect, and its periodic images are removed by this study's own solution of Komsa and Pasquarello's model for layered dielectrics. The single points are only of the charges that HSE06 holds. So small a cell can't show a shallow level. A layer's band edges are calculated apart, in the same functional on a k-mesh, and lined up by the potential at its inner atoms. They are the bulk material's, and lack a thin layer's confinement, though a monolayer's are those of the lone sheet. A crystal's have r²SCAN's shift from spin–orbit coupling, which nothing else has, and a glass's lie in the tails of its bands. No energy has vibrations or temperature.", "known_errors": "Against 10 measured activation energies of H₂'s reaction with dangling bonds and of the H's loss, with zero-point terms, HSE06 was 0.35 eV off on average (16% of their size). That missed our marks, but beat predicting no change between like cases. The others' mean misses were: HISS 0.36 eV (17%), r²SCAN 0.39 eV (18%). At the Si and Ge of a channel, its barriers counted from H₂ in the gas were on average 0.33 eV too low (21%), and its energies to free an H atom 0.48 eV too high (18%). Some of the measured barriers count from H₂ dissolved in the oxide, which could move that first error by 0.1 eV (6%) either way. Those are all in Si, SiGe, SiC or SiO₂, and no other material's, passivant's or step's energy was checked. r²SCAN's anharmonic X–H stretches were on average 2.6% from 12 measured ones, some of them on free surfaces. That failed our check, as it did no better between like cases than predicting no change. Against 10 measured levels of dangling bonds at Si and SiC under SiO₂, HSE06 was 0.58 eV off on average (28% of the gap). That failed our check, as it did no better between like cases than predicting no change. On Si its +1/0 levels were on average 0.31 eV too low (28%), and its 0/−1 levels 0.13 eV too high (12%). On SiC those of a C adatom over a second-layer C, which may not be the measured centre, were 2.01 eV too high (62%). Against 46 measured levels of main-group defects in bulk crystals, placed in the middle of such stacks' channels, HSE06 gave a value for 43, and was 0.13 eV off on average (7% of the gap). That missed our marks, but beat predicting no change between like cases. Against 24 measured levels of transition metals placed likewise, HSE06 was 0.18 eV off on average (13% of the gap). That passed our check. Against 9 measured levels in insulators, which are less surely assigned, HSE06 gave a value for 7, and was 0.54 eV off on average (8% of the insulator's calculated gap), mostly too low. That missed our marks, but beat predicting no change between like cases. Against 36 measured valence offsets at insulators, HSE06 was 0.73 eV off on average (36% of their size), mostly too low. That missed our marks, but beat predicting no change between like cases. HSE06's isotropic hyperfine couplings were a median of 22% from 9 measured ones. That missed our marks, but beat predicting no change between like cases. A 4×4 k-mesh moved r²SCAN's formation energies of seven defects by up to 0.03 eV (about 1%) in a stack on Si that is 12 Å wide, and a Si vacancy's by 0.18 eV (about 5%) in one of 11 Å. The search for forms had one round unless the method says two, and it can miss a lower one, above all in a glass. After one round, a harder search put some charge over 0.1 eV lower in r²SCAN in 18 of 70 random defects, by 0.55 eV on average (19% of those formation energies) and up to 1.3. After two, a third round did so in 8 of 50 others, by 0.47 eV on average (23% of those formation energies) and up to 1.0. A state with fewer than two unpaired electrons had our DFT code's light search for lower electronic states, and its standard one lowered none of 180 such states. In 139 defects, VASP's r²SCAN levels on the same structures differed by 0.02 eV on average (0.8% of the first layer's HSE06 gap). In 73 cases drawn at random, a wider search from another seed found a passivated form over 0.1 eV lower in r²SCAN for 21, by up to 3.44 eV (74% of its binding energy). In 69 cases, VASP's r²SCAN binding energy on the same structures differed by 0.03 eV on average (0.5%).", "notes": ["The stack was built round an H atom at this site, so a larger passivant may have less room than one that was there as the insulator grew.", "In each charge the search preferred forms in which the passivant stays as a cap on that atom. One with other bonds can be lower.", "Bare: At a level outside the gap of Si₀.₇₅Ge₀.₂₅, one of the two charges would in time give its carrier to those bands. It stays at the defect here, since this thin cell's gap is wider or its own atoms hold it.", "With the passivant: Other charges were tried only in r²SCAN, which gave none that HSE06 took up. This cell can't show a shallow level.", "With the passivant: The defect may have further levels in its own layer's wider gap, since a charge whose orbital lies in the bands of Si₀.₇₅Ge₀.₂₅ can't be kept on it here.", "With the passivant: In charge 0 it lies 0.3 Å into the amorphous SiO₂ from interface 1, strained Si₀.₇₅Ge₀.₂₅(001) under SiO₂."], "conventions": "Edges, levels and orbitals count from each functional's own valence edge of Si₀.₇₅Ge₀.₂₅, where that layer comes nearest to the bare defect. A built-in field makes that edge vary with depth, which moves any energy that changes the charge. A binding energy is what it takes to remove the passivant, and a reaction energy is negative where passivation gives energy off. A solid element has its r²SCAN structure, a dense k-mesh, and no spin unless it's Cr, Mn, Fe, Co or Ni. An energy at an edge or at mid-gap has the Fermi level there in Si₀.₇₅Ge₀.₂₅, and each defect in its lowest held charge. Atoms keep their numbers in the clean stack, added ones follow those, and z runs across the layers. Each near atom is at its periodic image nearest the defect, so a bond may cross the cell's edge. An IAO charge is an atom's charge in our DFT code's intrinsic atomic orbitals.", "band_edges_eV": {"HSE06": {"Si₀.₇₅Ge₀.₂₅": {"valence": 0.0, "conduction": 0.91}, "amorphous SiO₂": {"valence": -3.75, "conduction": 3.73}}, "HISS": {"Si₀.₇₅Ge₀.₂₅": {"valence": 0.0, "conduction": 1.17}, "amorphous SiO₂": {"valence": -4.27, "conduction": 4.28}}, "TASK": {"Si₀.₇₅Ge₀.₂₅": {"valence": 0.0, "conduction": 0.84}, "amorphous SiO₂": {"valence": -3.57, "conduction": 4.93}}, "r²SCAN": {"Si₀.₇₅Ge₀.₂₅": {"valence": 0.0, "conduction": 0.57}, "amorphous SiO₂": {"valence": -3.15, "conduction": 3.22}}, "G₀W₀ from HSE06, in the bulk crystal, on HSE06's scale, with no like correction to the defect's levels": {"known_error": "G₀W₀'s edges aren't shown to be better than the hybrids'. It has no vertex terms or vibrations, its gap of Si is 1.41 eV, or 26% over the 1.12 measured at room temperature, and a start from r²SCAN made seven crystals' gaps 6 to 15% narrower.", "Si₀.₇₅Ge₀.₂₅": {"valence": -0.55, "conduction": 0.63}}}, "binding_energy_eV": {"against a free SH radical": {"with both in charge 0": {"HSE06": 2.87, "HISS": 2.93, "r²SCAN": 3.01}, "at the valence edge": {"HSE06": 2.87, "HISS": 2.93, "r²SCAN": 3.01}, "at mid-gap": {"HSE06": 2.87, "HISS": 2.93, "r²SCAN": 3.01}, "at the conduction edge": {"HSE06": 2.52, "HISS": 2.65, "r²SCAN": 2.78}}}, "reaction_energy_at_mid-gap_eV": {"exchanging atoms with orthorhombic S₈ and H₂ molecules": {"HSE06": -1.52, "HISS": -1.7, "r²SCAN": -1.57}, "from H₂S, giving off 1/2 H₂": {"HSE06": -1.1, "HISS": -1.2, "r²SCAN": -1.29}}, "effect on the gap of Si₀.₇₅Ge₀.₂₅": {"bare, it has a deep level in the gap; with the passivant, it is neutral across the gap": ["HSE06", "HISS", "r²SCAN"]}, "lowest_held_charges_as_the_Fermi_level_rises_through_that_gap": {"bare": {"HSE06": ["0", "−1"], "HISS": ["0", "−1"], "TASK": ["0", "−1"], "r²SCAN": ["0", "−1"]}, "passivated": {"HSE06": ["0"], "HISS": ["0"], "r²SCAN": ["0"]}}, "charge_transition_levels_eV": {"bare": {"+1/0": {"HSE06": -0.21, "HISS": -0.15, "TASK": -0.48, "r²SCAN": -0.28}, "0/−1": {"HSE06": 0.56, "HISS": 0.89, "TASK": 0.33, "r²SCAN": 0.33}}, "passivated": "No deep level was found."}, "agreement_of_the_functionals": {"spread_of_the_binding_energy_at_mid-gap": "0.14 eV, or 5% of HSE06's binding energy", "all_give_the_reaction_with_the_elements_one_sign": true, "all_give_one_effect_on_the_gap": true}, "bare_at_mid-gap_in_HSE06": [{"charge": "0", "net_spin_moment_mu_B": 1, "atoms": [{"atom": "Si100", "bonds_angstrom": {"Si105": 2.298, "Si92": 2.308, "Ge93": 2.385}, "bond_angles_degrees": [100.2, 113.1, 114.7], "iao_charge": -0.05, "iao_charge_in_the_clean_stack": 0.06}], "largest_move_of_a_host_atom_angstrom": {"within 5 Å": 0.05, "beyond": 0.02}, "hirshfeld_spins": {"Si100": 0.57}, "hyperfine_couplings_MHz": [{"atom": "Si100", "isotope": "Si-29", "isotropic": -293.4, "principal_values": [-430.7, -225.6, -224.0]}, {"atom": "Si84", "isotope": "Si-29", "isotropic": -26.8, "principal_values": [-37.5, -21.8, -21.2]}, {"atom": "Si105", "isotope": "Si-29", "isotropic": 18.1, "principal_values": [7.5, 22.1, 24.6]}, {"atom": "Ge103", "isotope": "Ge-73", "isotropic": -15.3, "principal_values": [-20.8, -12.8, -12.3]}], "localised_orbitals": [{"eV": 0.99, "spin": "down", "filling": 0.0, "share_on_the_near_atoms": 0.78, "largest_shares": {"Si100": 0.43}}], "included_correction_for_periodic_images_eV": 0.0}], "passivated_in_HSE06": [{"charge": "0", "net_spin_moment_mu_B": 0, "atoms": [{"atom": "S209", "bonds_angstrom": {"H210": 1.343, "Si100": 2.145}, "bond_angles_degrees": [92.8], "iao_charge": -0.25}, {"atom": "H210", "bonds_angstrom": {"S209": 1.343}, "iao_charge": 0.12}, {"atom": "Si100", "bonds_angstrom": {"S209": 2.145, "Si105": 2.293, "Si92": 2.317, "Ge93": 2.4}, "bond_angles_degrees": [99.1, 101.1, 111.6, 112.0, 114.0, 118.3], "iao_charge": 0.16, "iao_charge_in_the_clean_stack": 0.06}], "new_bonds_angstrom": {"Si100–S209": 2.14, "S209–H210": 1.34}, "largest_move_of_a_host_atom_angstrom": {"within 5 Å": 0.17, "beyond": 0.11}, "included_correction_for_periodic_images_eV": 0.0, "near_atoms_angstrom": {"S209": [-0.36, 0.71, 0.21], "H210": [-0.55, -0.38, 0.96], "Si100": [0.92, -0.33, -1.17], "Si105": [2.33, -1.32, 0.34], "O174": [2.87, -0.01, 1.19], "Si92": [-0.3, -1.69, -2.59], "O200": [1.7, -2.33, 1.48], "O190": [-2.02, -2.62, 0.14], "Ge93": [2.44, 1.09, -2.36], "O107": [-2.14, 2.04, -2.0], "O172": [1.53, 1.84, 2.75], "O192": [-2.47, 1.01, 2.64], "O197": [-2.97, 2.41, 0.48], "O108": [-0.87, 3.73, -0.84], "O206": [1.8, -0.64, 3.49], "Si97": [-2.39, 3.14, -0.84], "Si117": [1.47, -2.17, 3.08], "O204": [-2.93, -1.64, 2.35], "Si131": [-3.37, -2.16, 0.88], "O183": [-0.05, -2.58, 3.41], "Si134": [-3.09, -0.34, 3.3]}}], "hydrogen's_vibrations_in_r²SCAN": {"charge": "0", "stretches_with_only_that_bond's_atoms_moving_per_cm": [{"bond": "S209–H210", "length_angstrom": 1.346, "with_H": {"harmonic": 2651, "anharmonic_fundamental": 2555}, "with_D": {"harmonic": 1904, "anharmonic_fundamental": 1854}}]}, "charges_tried_and_not_held_with_the_passivant": {"r²SCAN": {"+2": "a hole lay in the stack's own filled states, wholly or in part", "+1": "a hole lay in the stack's own filled states, wholly or in part"}}, "run_times": ["r²SCAN relaxation in our DFT code, 5 runs (207 to 208 atoms): 37 to 109 s each on 16 vCPUs (AMD EPYC).", "search of the defect's forms with the learned potential PET-MAD, 3 runs (207 to 209 atoms): 158 to 382 s each on 16 vCPUs (AMD EPYC).", "r²SCAN single point with a search for lower states in our DFT code, 4 runs (207 to 208 atoms): 87 to 319 s each on 16 vCPUs (AMD EPYC).", "r²SCAN rough single points on the proposed forms in our DFT code, 4 runs (207 to 209 atoms): 15 to 214 s each on 16 vCPUs (AMD EPYC, Intel Xeon, Intel Xeon 6975P-C).", "HSE06 relaxation in our DFT code, 4 runs (207 to 208 atoms): 195 to 401 s each on 16 vCPUs (AMD EPYC).", "HSE06 single point with a search for lower states in our DFT code, 2 runs (208 to 209 atoms): 30 to 34 s each on one H100.", "HSE06 single point with a search for lower states in our DFT code, 3 runs (207 atoms): 27 to 33 s each on one H200.", "HISS single point with a search for lower states in our DFT code, 4 runs (207 to 208 atoms): 46 to 58 s each on one H200.", "TASK single point with a search for lower states in our DFT code, 4 runs (207 to 208 atoms): 86 to 239 s each on 16 vCPUs (AMD EPYC).", "r²SCAN relaxation in our DFT code, 7 runs (209 atoms): 10 to 19 s each on one H100.", "relaxations with a learned potential, and not DFT, 2 runs (209 atoms): 7 to 10 s each on one shared H100.", "r²SCAN single point with a search for lower states in our DFT code (209 atoms): 13 s on one H100.", "HSE06 relaxation in our DFT code (209 atoms): 16 s on one H100.", "HISS single point with a search for lower states in our DFT code (209 atoms): 64 s on one H100.", "r²SCAN displacements of hydrogen in our DFT code (209 atoms): 291 s on 16 vCPUs (AMD EPYC 9755)."]}